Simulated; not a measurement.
{"formula": "FeCr2SeS3", "space_group": "Imm2", "property": "magnetic ordering temperature, exchange couplings and magnons", "method": {"name": "r²SCAN linear response, with a classical Monte Carlo", "program": "The DFT code and UppASD 6.0.2", "known_error": "On insulators it came within a fifth of the measured ordering temperature for 10 of 16 in our first test, but within a quarter for only 3 of 11 in a second, where it gave 0.5 to 5 times the measured one."}, "notes": ["The spins are turned slightly, with all the electrons free to relax, and the energy is mapped on E = −Σ J e·e over pairs of unit vectors, so a positive J favours parallel spins.", "The response is on a k-mesh of 125 points, with 152 empty bands and a smearing of 0.05 eV.", "The Curie–Weiss temperature is much rougher than an ordering temperature, and can have the wrong sign where couplings compete.", "An element's sites are numbered as they come in the structure.", "The remaining notes are on the crystal's structure and ground state.", "r²SCAN's large moments can open a gap in a chalcogenide or pnictide of Fe, Co or Ni that is really a metal, as FeSe is, though a real gap may also be over twice as wide.", "r²SCAN can choose the wrong magnetic order, or give one to a crystal that really has none."], "caution": "The crystal's structure or ground state is in some doubt; see the notes after the results.", "values": {"curie_temperature_K": null}, "structure": {"cell": {"a": 7.169, "b": 7.126, "c": 10.102}, "sites": [["Fe", "2a", 0, 0, 0], ["Fe", "2b", 0, 0.5, 0.223], ["Cr", "4c", 0.2439, 0, 0.3532], ["Cr", "4d", 0, 0.2482, 0.5981], ["Se", "4d", 0, 0.2596, 0.8467], ["S", "4c", 0.229, 0, 0.5911], ["S", "4c", 0.2748, 0, 0.115], ["S", "4d", 0, 0.2335, 0.3573]], "relaxed_in": "r²SCAN", "starting_structure": "a calculated one from the Materials Project"}, "ground_state": {"method": "r²SCAN", "program": "dft", "energy_above_hull_meV_per_atom": 2, "magnetic_order": "ferrimagnetic"}, "notes_on_the_results": {"notes": ["Since this calculation closes the gap, none of the figures below is given as a value.", "In this calculation it is a metal, although the ground state has a gap, so what follows are a metal's couplings and may be far from the insulator's. Its spins are Fe1 3.88, Fe2 3.80, Cr1 2.90 and Cr2 2.94 μB, with what they induce around them. The moments on Se (0.13 μB), S1 (0.11 μB), S2 (0.11 μB) and S3 (0.11 μB) count as induced, and not as spins.", "The chief couplings in meV, each with the first atom's number of such neighbours and how their spins lie: Cr1–Cr1 +1.7 (1 at 3.50 Å, parallel), +13.4 (1 at 3.67 Å, parallel); Cr1–Cr2 +3.7 (2 at 3.51 Å, parallel), +11.5 (2 at 3.64 Å, parallel); Cr2–Cr2 +7.4 (1 at 3.54 Å, parallel), +8.4 (1 at 3.59 Å, parallel); Fe1–Cr2 −9.6 (4 at 4.13 Å, opposed); Fe2–Cr1 −11.0 (4 at 4.18 Å, opposed); Fe2–Cr2 −12.5 (2 at 4.19 Å, opposed), −7.9 (4 at 4.19 Å, opposed); Fe1–Cr1 −5.5 (4 at 4.27 Å, opposed). They are chosen by strength, number and nearness, and the strongest left out is Fe1–Cr2 −8.1 (2 at 4.43 Å, opposed).", "All of one atom's couplings add up to: Fe1 +77.9, Fe2 +113, Cr1 +95.1, Cr2 +107 meV. In such a sum each counts as positive where it favours this order. The model fades them out between 7 and 14 Å, and each sum is of the faded ones, though the chief couplings are given whole. In the model, parallel spins lie 74 meV per spin above this order, with the structure held.", "In the model this order is stable against every small turn, so no spiral, canting or other order lies lower.", "In a classical Monte Carlo (UppASD) it orders at 308 K, against 388 K in mean field. The Curie–Weiss temperature is −237 K. In a ferrimagnet the Curie–Weiss temperature describes only the susceptibility far above the transition, and says little about the transition itself.", "Magnons, by UppASD's linear spin-wave theory without anisotropy: their band is 89 meV wide, and the stiffness D of ħω = Dq² is 870 meV Å². That is an exchange stiffness A of 5.4 pJ/m. The higher magnons would be broadened by the electrons' spin flips.", "The remaining notes are on the crystal's structure and ground state.", "Learned potentials relaxed some other structures of this formula and put them higher, and DFT didn't calculate them, so one may still be lower."]}, "run_times": {"this_property": ["r²SCAN single point (14 atoms, 72 k-points, spin-polarised, light settings): 22 s on 4 vCPUs (AMD EPYC).", "r²SCAN single point with exchange couplings (14 atoms, 5×5×5 k-mesh, spin-polarised): 10 min on 16 vCPUs (Intel Xeon).", "UppASD, classical Heisenberg Monte Carlo temperature scan with the model's ground state and spin waves (6 spins and 806 couplings per cell, supercells of some thousands of spins): 33 s on 16 vCPUs (AMD EPYC).", "Together these used 3.0 vCPU-hours."]}}